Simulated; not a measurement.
{"formula": "TiTe2", "space_group": "P6_3mc", "property": "orbital make-up of the electronic states", "method": {"name": "r²SCAN+rVV10, with Löwdin's projections of the states", "program": "our DFT code", "known_error": "In our tests on 61 crystals, our DFT code and VASP agreed within 0.05 eV on a centre and 1 point on a share nine times in ten, but another choice of orbitals often changes a share by 10 to 60% of itself, and typically moves a centre by 0.1 eV, or by 0.3 for an early metal's d and 0.7 for a metal's p."}, "notes": ["Our DFT code projects the states on free atoms' orbitals, made orthogonal by Löwdin's method, and our own script averages over energy, so counts and shares are approximate.", "A shell's centre is the mean energy of the middle 80% of its filled states, over all its element's atoms, and its marks are the means around their 10% and 90% points. Its count includes its share of the bonds, so a formally empty shell has one too.", "Energies are from the Fermi level, and states are counted down to −17 eV. A shell may have gaps between its marks, so its centre is a mean and needn't be a level. Weight in a distant band can pull a mark far out, and the centre too.", "Densities of states are of both spins, and are converged to about 5%, except beside narrow peaks and in dips. Those at the Fermi level are averaged over about 0.1 eV, so beside a steep edge they take in its tail.", "The rest of the states lies in shells that aren't named, such as most elements' outer s, or in no orbital, as between the atoms. Most metals' empty p shells aren't projected on, so their neighbours' counts and shares take in part of that weight.", "These states are calculated without spin–orbit coupling, which would split Te 5p."], "caution": "The crystal's structure or ground state is in some doubt; see the notes after the results.", "values": {"filled_shells": {"Ti 3d": {"electrons_per_atom": 2.8, "centre_eV": -2.37, "lower_mark_eV": -5.8, "upper_mark_eV": -0.8}, "Te 5s": {"electrons_per_atom": 1.8, "centre_eV": -11.19, "lower_mark_eV": -12.0, "upper_mark_eV": -8.5}, "Te 5p": {"electrons_per_atom": 4.4, "centre_eV": -2.8, "lower_mark_eV": -4.6, "upper_mark_eV": -1.2}}, "states_at_the_fermi_level_per_eV_per_atom": 0.45, "mean_states_per_eV_per_atom_in_ranges_from_the_fermi_level": {"−1.5 to 0 eV": 0.46, "−0.3 to 0 eV": 0.26, "0 to 0.3 eV": 0.58, "0 to 1.5 eV": 1.15}, "shares_at_the_fermi_level_percent": {"Ti 3d": 74, "Te 5p": 21, "Te 5s": 1, "the rest": 4}, "states_at_the_fermi_level_per_eV_per_atom_of_its_element": {"Ti 3d": 1.0, "Te 5s": 0.007, "Te 5p": 0.14}}, "structure": {"cell": {"a": 3.771, "c": 13.559}, "sites": [["Ti", "2b", "1/3", "2/3", 0], ["Te", "2a", 0, 0, 0.1264], ["Te", "2b", "1/3", "2/3", 0.3745]], "relaxed_in": "r²SCAN+rVV10", "starting_structure": "a calculated one from the Open Quantum Materials Database"}, "ground_state": {"method": "r²SCAN+rVV10", "program": "our DFT code", "energy_above_hull_meV_per_atom": 7, "magnetic_order": "none"}, "notes_on_the_results": {"notes": ["Within 1.5 eV of the Fermi level the density of states, per eV and atom and averaged over about 0.1 eV, is highest (2.96) at +1.25 eV. Within 1.5 eV of the Fermi level it is lowest (0.20) at −0.20 eV.", "The remaining notes are on the crystal's structure and ground state.", "The crystal lies 7 meV per atom above another structure of this formula, in space group P-3m1."]}, "run_times": {"this_property": ["Our DFT code, r²SCAN+rVV10 single point with density of states (6 atoms, 363 k-points, 2,000-point k-mesh for the density of states): 14 s on 16 vCPUs (AMD EPYC)."]}}